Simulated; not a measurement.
{"formula": "FePdCl5", "space_group": "C2/c", "property": "orbital make-up of the electronic states", "method": {"name": "r²SCAN+U+rVV10 (U = 2.5 eV on Fe), with Löwdin's projections of the states", "program": "our DFT code", "known_error": "In our tests on eleven compounds of Cr to Ni, VASP's U, which acts on other orbitals than our DFT code's, gave the d states 1 to 9 points more of the valence edge, in one made the lowest empty state another band's, and moved the d states' centre up by up to 0.4 eV and the anion's p down by up to 0.6 in the five where those were compared, while another choice of orbitals often changes a share by 10 to 60% of itself."}, "notes": ["Our DFT code projects the states on free atoms' orbitals, made orthogonal by Löwdin's method, and our own script averages over energy, so counts and shares are approximate.", "A shell's centre is the mean energy of the middle 80% of its filled states, over all its element's atoms, and its marks are the means around their 10% and 90% points. Its count includes its share of the bonds, so a formally empty shell has one too.", "Energies are from the valence-band top, and states are counted down to −12 eV, or −17 for Cl 3p. A shell may have gaps between its marks, so its centre is a mean and needn't be a level. Weight in a distant band can pull a mark far out, and the centre too.", "The U lowers the filled states of the shell that it acts on and raises the empty ones, so these figures depend on its size.", "The shares of the highest filled and the lowest empty state are means over any states that are degenerate with them. Those within 0.3 eV can differ, since a flatter band nearby can outweigh that state.", "The rest of the states lies in shells that aren't named, such as most elements' outer s, or in no orbital, as between the atoms. Most metals' empty p shells aren't projected on, so their neighbours' counts and shares take in part of that weight.", "The remaining notes are on the crystal's structure and ground state.", "In our tests on five chlorides and bromides, the gap in r²SCAN with a U was up to 1.5 eV too narrow.", "r²SCAN+U+rVV10 can choose the wrong magnetic order, or give one to a crystal that really has none."], "values": {"filled_shells": {"Fe 3d": {"electrons_per_atom": 5.9, "centre_eV": -5.9, "lower_mark_eV": -6.8, "upper_mark_eV": -1.9}, "Pd 4d": {"electrons_per_atom": 8.7, "centre_eV": -1.71, "lower_mark_eV": -4.6, "upper_mark_eV": -0.2}, "Cl 3p": {"electrons_per_atom": 5.4, "centre_eV": -2.49, "lower_mark_eV": -4.8, "upper_mark_eV": -0.8}}, "shares_within_0.3_eV_of_the_valence_band_top_percent": {"Pd 4d": 58, "Cl 3p": 35, "Fe 3d": 2, "the rest": 5}, "shares_within_0.3_eV_of_the_conduction_band_bottom_percent": {"Pd 4d": 40, "Cl 3p": 36, "Fe 3d": 18, "the rest": 6}, "shares_of_the_highest_filled_state_percent": {"Pd 4d": 56, "Cl 3p": 39, "the rest": 5}, "shares_of_the_lowest_empty_state_percent": {"Pd 4d": 43, "Cl 3p": 34, "Fe 3d": 16, "the rest": 6}}, "structure": {"cell": {"a": 8.591, "b": 11.45, "c": 8.282, "beta": 116.08}, "sites": [["Fe", "4e", 0, 0.3959, 0.25], ["Pd", "4a", 0, 0, 0], ["Cl", "4e", 0, 0.9076, 0.25], ["Cl", "8f", 0.0114, 0.2871, 0.4667], ["Cl", "8f", 0.2081, 0.461, 0.8398]], "relaxed_in": "r²SCAN+U+rVV10 (U = 2.5 eV on Fe)", "starting_structure": "a calculated one from the Alexandria database"}, "ground_state": {"method": "r²SCAN+U+rVV10", "program": "our DFT code", "energy_above_hull_meV_per_atom": 107, "magnetic_order": "antiferromagnetic"}, "run_times": {"this_property": ["Our DFT code, r²SCAN+U+rVV10 single point with density of states (28 atoms, 48 k-points, 280-point k-mesh for the density of states, spin-polarised): 3.6 min on 16 vCPUs (Intel Xeon)."]}}